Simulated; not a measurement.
{"formula": "HfSi2", "space_group": "Cmcm", "property": "Seebeck coefficient against doping and temperature", "of": {"carriers": "electrons"}, "method": {"name": "Boltzmann equation at a constant relaxation time, on r²SCAN's bands with spin–orbit coupling", "program": "The DFT code and BoltzTraP2 26.3.1", "known_error": "In our tests on six undoped semimetals at 300 K, it had the wrong sign in four, and missed the measured coefficients by 9 to 177 μV/K. In later tests with the DFT code on ScAs and WSi₂, whose bands overlap by over 1 eV, it had the right signs, and missed their small coefficients by up to 7 μV/K. Our only test on a doped crystal whose bands overlap by over 0.1 eV in r²SCAN was Cu₃SbSe₄, which is really a semiconductor, and there it missed measured coefficients by up to 340 μV/K."}, "notes": ["Each mass is that of one parabolic band with as many electrons and the same conductivity or Seebeck coefficient. Those are of the electrons alone, and count the undoped crystal's own among them.", "The values without an axis are for grains of all orientations side by side.", "While one sign of carrier conducts, the coefficient depends on how the relaxation time changes with energy, and not on its length. The second set of values has scattering in proportion to the density of states, which in doped crystals missed measurements by more, nearly always falling short, and sometimes had the wrong sign. Among undoped semimetals it had the measured sign in CoSi, NbP, NbAs, TaAs and ScAs, but on r²SCAN's bands not in Fe₂VAl.", "Doping only moves the Fermi level in the static crystal's bands, which is crude at 10²¹ per cm³. Phonon drag and polarons are left out, and whether the crystal can be so doped or so heated isn't calculated."], "caution": "Some of these results are doubtful; see the notes after them.", "values": {"seebeck_coefficient_microvolt_per_K": null}, "structure": {"cell": {"a": 3.655, "b": 14.587, "c": 3.642}, "sites": [["Hf", "4c", 0, 0.1058, 0.25], ["Si", "4c", 0, 0.4468, 0.25], ["Si", "4c", 0, 0.7498, 0.25]], "relaxed_in": "r²SCAN", "starting_structure": "a measured one from the Crystallography Open Database"}, "ground_state": {"method": "r²SCAN", "program": "dft", "energy_above_hull_meV_per_atom": 10, "magnetic_order": "none"}, "notes_on_the_results": {"notes": ["The interpolation misses further points by about 32 meV, which is more than our check allows. So the figures are only a guide, and aren't counted as this crystal's values.", "The undoped crystal's own electrons and holes change the coefficient by 10 μV/K or more up to 10²¹ per cm³ at 300 K, up to 10²¹ at 600 K and up to 10²¹ at 900 K, and the second set's often at heavier doping and lower temperature too. Those values hang on the overlap, and on giving electrons and holes the same relaxation time.", "The bands have an overlap of 1.19 eV, against an overlap of 1.15 eV without spin–orbit coupling. A narrow gap or an overlap can change much with the method, and these results with it.", "Within 0.3 eV of their bottom, the conduction bands have minima at the zone-boundary point k = (0.5, 0.5, 0) (2 valleys), at a point near k = (0, 1, 0.44) (2 valleys, 0.05 eV higher), at a point near k = (0.34, 0.99, 0.1) (4 valleys, 0.10 eV higher) and at a point near k = (0.06, 0.01, 0.26) (4 valleys, 0.14 eV higher). Here k is in the reciprocal axes of the conventional cell. Valleys with a barrier of under 15 meV between them count as one.", "BoltzTraP2 interpolated the bands from 811 k-points that symmetry leaves distinct, and misses further points in and around the overlap by about 32 meV.", "If the real crystal has a gap, even HSE06 may leave it too narrow or closed, since the structure was relaxed without one, which can move the bonds that set it.", "The undoped values hang on the overlap, and the coefficient above all on the assumption that electrons and holes have the same relaxation time. At 300, 600 and 900 K the two sets disagree even in its sign, so the bands alone don't settle it.", "The highest power factor is sought among the dopings of 10¹⁷ to 10²¹ per cm³ that give the coefficient the carriers' own sign, and leave the Fermi level within 0.5 eV of the overlap. At 300, 600 and 900 K its coefficient is under 100 μV/K in size, so the carriers' own conduction of heat would leave a poor thermoelectric."]}, "run_times": {"this_property": ["r²SCAN+SOC single point with band energies, 4 runs (6 atoms, 512 k-points): from 11 s (bands at 79 k-points) to 21 s (bands at 286 k-points) on 16 vCPUs (AMD EPYC), summing to 68 s.", "BoltzTraP2, band interpolation and Boltzmann transport (6 atoms, 8 bands, 811 irreducible k-points): 32 s on 4 vCPUs (Intel Xeon).", "BoltzTraP2, band interpolation and search for valleys (6 atoms, 8 bands, 811 irreducible k-points): 29 s on 4 vCPUs (Intel Xeon).", "Together these used 22 vCPU-minutes."]}}